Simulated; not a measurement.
{"formula": "FeOCl", "space_group": "Pmmn", "property": "the elastic constants, and the bulk, shear and Young's moduli, in HSE06+D3", "method": {"name": "small strains in HSE06, starting from the crystal as relaxed in HSE06+D3", "program": "dft", "run_in": "HSE06+D3", "as_run": ["The DFT code strained the relaxed crystal in HSE06+D3. Its stresses aren't corrected for its coarse k-mesh, since r²SCAN may not hold this insulator's state."], "by_quantity": ["bulk modulus: HSE06+D3, Hill's mean"], "in_general": "The crystal is relaxed in HSE06, with D3 dispersion if its ground state is in HSE06+D3 or has layers, chains or molecules, and strained slightly along each independent direction, in its magnetic order. Each cell's atoms are relaxed on a coarse k-mesh, and r²SCAN's change of stress on a fine one corrects for that, except in magnetic, correlated or nearly gapless insulators. The moduli are Hill's means at 0 K. The DFT code relaxes the crystal and each strained cell's atoms, and gives the stresses. Our own scripts combine them and fit the constants."}, "notes": ["The DFT code strained the relaxed crystal in HSE06+D3. Its stresses aren't corrected for its coarse k-mesh, since r²SCAN may not hold this insulator's state."], "caution": "Some of these results are doubtful; see the notes after them.", "values": {"bulk_modulus_in_HSE06+D3_in_GPa": 42, "shear_modulus_in_HSE06+D3_in_GPa": 27, "Young's_modulus_in_HSE06+D3_in_GPa": 66}, "structure": {"origin_choice": 2, "cell": {"a": 3.295, "b": 3.752, "c": 7.917}, "sites": [["Fe", "2a", 0.25, 0.25, 0.114], ["O", "2b", 0.25, 0.75, 0.0469], ["Cl", "2b", 0.25, 0.75, 0.6717]], "relaxed_in": "HSE06+D3", "starting_structure": "a measured one from the Crystallography Open Database"}, "notes_on_the_results": {"notes": ["Elastic constants in GPa (atoms relaxed under strains of about 1%, x along a and y in the plane of a and b, averaged over magnetic domains): C₁₁ = 160, C₁₂ = 57.3, C₁₃ = 12.7, C₂₂ = 156, C₂₃ = 12.4, C₃₃ = 29.7, C₄₄ = 11.7, C₅₅ = 12.1, C₆₆ = 61.2.", "A polycrystal, by Hill's mean: bulk modulus 41.9 GPa, shear modulus 26.9 GPa, Young's modulus 66.4 GPa, Poisson's ratio 0.24. The crystal is so anisotropic that the mean is only a rough guide, since Reuss's and Voigt's bounds put the bulk modulus between 27.0 and 56.7 GPa and the shear modulus between 19.2 and 34.5 GPa."]}, "run_times": {"this_calculation": ["HSE06+D3 relaxation in a fixed cell for the elastic constants, 9 runs (12 atoms, 32 k-points, spin-polarised): from 3.4 min (2 steps) to 12 min (7 steps) on 16 vCPUs, summing to 61 min."]}}